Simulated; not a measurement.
{"formula": "SrCa2P2", "space_group": "P-3m1", "property": "point defect", "of": {"defect": "O on P's site"}, "method": {"name": "HSE06 supercell at one k-point, with the atoms held where r²SCAN+rVV10 left them after a search in PBEsol, and corrected for its size", "program": "VASP 6.6.1, with our DFT code for the band gap and the permittivities, and pydefect 0.10.1 for the correction"}, "notes": ["Charges from +1 to −1 were calculated, in a supercell of 50 atoms whose images lie 11.0 Å apart. There, at one mean-value k-point, away from Γ, VASP relaxed 14 defect structures with PBEsol, and then, with r²SCAN+rVV10, the best at each charge that the defect held. A relaxation stops, often at its first step in the second functional, once it is predicted to gain under 4 meV more in the first or 8 meV in the second, and that gain is counted. One that runs out of steps may have up to 50 meV left. The size correction (after Kumagai and Oba) uses a static permittivity of 12.0 to 14.9 by axis.", "Only the nearest neighbours are listed, so longer bonds may be left out.", "The remaining notes are on the crystal's structure and ground state.", "The gap in r²SCAN+rVV10 is typically 20 to 30% too narrow, by our tests."], "structure": {"cell": {"a": 4.689, "c": 7.435}, "sites": [["Sr", "1a", 0, 0, 0], ["Ca", "2d", "1/3", "2/3", 0.3532], ["P", "2d", "1/3", "2/3", 0.7555]], "relaxed_in": "r²SCAN+rVV10", "starting_structure": "a calculated one from the Alexandria database"}, "values": {"host_band_gap_eV": 2.32, "stable_charges": [1, 0], "transition_levels": [{"charges": "+1/0", "above_valence_band_eV": 1.89, "below_conduction_band_eV": 0.43}]}, "ground_state": {"method": "r²SCAN+rVV10", "program": "our DFT code", "energy_above_hull_meV_per_atom": 0, "magnetic_order": "none"}, "notes_on_the_results": {"notes": ["VASP then ran HSE06 on three of the defect's structures and on the perfect cell, with the atoms held. Those are the states that were stable in r²SCAN or might become so, and the hybrid hasn't tested any other charge. The valence-band top is the perfect cell's highest level, moved by r²SCAN's step from its k-point to the true top, and the gap of 2.3 eV is HSE06's by our DFT code.", "As the Fermi level rises through the gap, the defect's charge goes from +1 to 0. (+1/0) lies 1.89 eV above the valence-band top and 0.43 eV below the conduction-band bottom. No negative state was found to be stable in the gap (though the crossing (0/−1) lies only 0.09 eV inside the conduction band).", "Counting from the valence-band top, the study from r²SCAN+rVV10's energies, in the same gap, has (+1/0) at 1.81 eV.", "At a charge of +1, it has 4 Ca at 2.31 Å, where P had 4 Ca at 2.83 to 2.99 Å and 3 Sr at 3.26 Å (of which 3 Sr are now 4.17 to 4.22 Å away), and lies 1.0 Å off the site. At a charge of 0, with one unpaired electron and 50% of the atoms' spin on one O and three Sr, it has 4 Ca at 2.22 to 2.25 Å, where P had 4 Ca at 2.83 to 2.99 Å and 3 Sr at 3.26 Å (of which 3 Sr are now 4.38 to 4.45 Å away), and lies 1.4 Å off the site."], "on_the_method": {"known_error": "Twenty donors' levels were 0.13 eV from measured ones on average, but the eight deeper than 0.1 eV were 0.3 off and the worst 1.2."}}, "run_times": {"this_property": ["Our DFT code, r²SCAN single point, 2 runs (5 atoms): 5 s (75 k-points) and 7 s (320 k-points) on 4 vCPUs (AMD EPYC).", "Our DFT code, r²SCAN single point with band energies, 2 runs (5 atoms, 75 k-points): 5 s (bands at 21 k-points) and 9 s (bands at 68 k-points) on 4 vCPUs (AMD EPYC).", "Our DFT code, HSE06 single point with band energies (5 atoms, 75 k-points, bands at 4 k-points): 29 s on 16 vCPUs (AMD EPYC).", "Our DFT code, r²SCAN single point with band energies (5 atoms, 144 k-points, bands at 4 k-points): 7 s on 4 vCPUs (AMD EPYC).", "Our DFT code, r²SCAN DFPT Γ-point phonons, permittivity and Born charges with their ground state (5 atoms, 144 k-points, further k-points of its own for the field's response): 12 s on 16 vCPUs (AMD EPYC).", "pydefect, finite-size charge corrections, 15 runs: 2 to 3 s each on 4 vCPUs (AMD EPYC), summing to 35 s.", "Its runs, timed or not, include those on the perfect crystal, and the semilocal search for the defect's structures."]}}